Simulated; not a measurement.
{"material": "amorphous Ti₄₉B₃₁Ta₂₀", "nominal_atomic_percent": {"B": 31.0, "Ta": 20.0, "Ti": 49.0}, "how_its_cells_were_made": "The learned potential PET-MAD-S 1.6 cooled 6 melts of about 100 atoms (starting temperature 3900 to 4500 K) at 110 to 120 K/ps, with its pressure corrected to DFT's, to 45% of their starting temperature, and then to 300 K in a few ps. VASP, in r²SCAN at one k-point, without spin, then relaxed each glass's atoms and volume at 0 K. So fast a quench leaves more disorder than a real glass has, and the composition may really crystallise or unmix.", "cell": "Number 5 of 6. One cell's values scatter about the glass's.", "atoms_in_the_cell": {"B": 30, "Ta": 20, "Ti": 48}, "structure": {"method": "A learned potential's quench, relaxed in r²SCAN by VASP.", "cubic_cell_side_angstrom": 11.095, "positions_angstrom": {"B": [[0.28, 7.11, 0.3], [6.64, 7.46, 10.94], [3.29, 5.6, 5.48], [10.17, 7.44, 10.26], [4.4, 6.21, 2.05], [0.41, 4.86, 2.32], [7.32, 9.94, 1.78], [7.98, 3.06, 5.55], [10.65, 1.64, 2.09], [9.77, 10.97, 4.61], [8.76, 4.13, 4.52], [5.22, 2.06, 8.17], [3.75, 0.6, 0.98], [3.89, 0.63, 4.98], [8.56, 7.53, 5.33], [5.57, 8.64, 7.22], [6.36, 9.38, 8.58], [10.06, 10.76, 9.42], [1.52, 9.26, 3.74], [9.07, 9.96, 1.46], [1.52, 9.3, 1.93], [6.49, 3.22, 0.66], [7.02, 4.86, 8.2], [1.7, 7.93, 0.82], [10.01, 7.21, 4.51], [3.83, 2.95, 8.79], [3.79, 7.09, 4.81], [6.35, 1.36, 3.72], [7.8, 2.29, 1.09], [2.75, 3.48, 7.53]], "Ta": [[3.18, 5.12, 9.37], [11.03, 5.34, 9.4], [8.43, 9.13, 3.69], [10.5, 0.27, 6.99], [0.23, 7.37, 2.68], [10.44, 8.81, 8.37], [8.36, 6.24, 9.41], [3.99, 0.73, 9.8], [0.17, 3.22, 0.4], [6.02, 7.89, 2.18], [3.12, 1.2, 7.16], [8.38, 0.76, 2.76], [0.75, 2.68, 6.61], [7.36, 2.66, 7.73], [5.84, 10.32, 3.67], [1.73, 7.57, 9.52], [10.03, 2.16, 4.57], [7.84, 0.69, 5.53], [5.19, 5.42, 4.06], [11.01, 9.41, 0.15]], "Ti": [[3.99, 9.28, 8.75], [4.14, 2.04, 3.12], [6.73, 1.43, 10.16], [5.66, 3.99, 9.78], [9.41, 0.8, 0.27], [3.37, 2.77, 0.27], [8.04, 0.01, 8.41], [9.58, 4.06, 7.17], [3.21, 7.93, 2.76], [2.43, 5.38, 3.36], [3.58, 9.39, 5.33], [3.15, 10.7, 2.87], [10.69, 9.12, 5.37], [5.92, 6.98, 8.79], [5.86, 1.04, 1.45], [1.44, 0.77, 0.92], [8.28, 9.12, 10.02], [2.94, 9.68, 0.14], [1.34, 2.79, 2.95], [8.62, 7.79, 1.08], [2.93, 3.33, 5.16], [7.95, 8.87, 7.03], [10.1, 1.99, 9.03], [8.49, 3.63, 10.36], [9.46, 3.54, 2.29], [6.13, 7.82, 5.15], [4.24, 7.11, 11.09], [8.26, 6.17, 3.46], [6.97, 3.33, 3.2], [1.22, 0.05, 9.31], [1.74, 9.38, 7.23], [10.03, 6.66, 6.83], [5.74, 9.67, 10.89], [7.48, 5.32, 6.05], [5.54, 2.26, 5.61], [9.85, 5.57, 0.8], [1.58, 2.86, 9.29], [4.77, 4.43, 7.1], [5.57, 10.95, 6.98], [10.89, 10.58, 2.74], [1.55, 7.32, 5.19], [1.88, 5.57, 0.73], [1.58, 5.29, 7.01], [6.83, 5.51, 1.0], [1.43, 0.4, 4.87], [4.54, 4.19, 1.51], [10.87, 5.01, 4.55], [3.78, 7.14, 7.08]]}}, "density": {"method": "The volume that VASP's r²SCAN gave after the learned potential's quench.", "known_error": "Against 31 measured amorphous metals it was 3% high on average, and its root-mean-square error in a change was 9%.", "g_per_cm3": 7.59}, "resistivity": {"method": "Calculated by the Kubo–Greenwood formula, in r²SCAN without spin, by our plane-wave PAW DFT code, at 500 eV on a shifted 3×3×3 mesh. The formula's delta function is broadened to a half-width of 0.1 eV at 1/e of its height. The conductivity is averaged over the axes. The structure is VASP's relaxed one, with no thermal motion, so the temperature enters only by the Fermi function. Spin–orbit coupling, localisation beyond the cell, and a real sample's impurities, voids and surfaces are left out.", "known_error": "It narrowly missed our bar on 93 measured amorphous metals with under 40% of Mn, Fe and Co. It was about 10% low on average, and the root-mean-square error of the logarithm was 26% (32% among films), against 53% for one constant. By a split made afterwards, the 71 that are based on transition metals give 21% against 28%, with 83% of clearly different pairs in the right order, where our bar is 85%. All ten that measure over 300 µΩ cm came out at 0.4 to 0.7 of that. Only one of the 93 held nitrogen, and none was a boride or phosphide of an early transition metal.", "cautions": ["Some of these results are doubtful; see the notes after them."], "at_300_k_microohm_cm": 201.0, "at_other_broadenings_microohm_cm": {"0.05 eV": 222.0, "0.2 eV": 194.0, "0.4 eV": 188.0}, "notes_on_the_results": {"cautions": ["In this cell, the program found no broadening at which the conductivity is level at 300 K.", "The ten checked alloys that were calculated at over 200 µΩ cm came out at 0.5 to 1.4 of their measured values, and mostly too low."]}}, "density_of_states": {"method": "Our sums over the same levels, in r²SCAN without spin, by our plane-wave PAW DFT code, each broadened by exp(−x²/s²) with s = 0.15 eV, and counting both spins.", "known_error": "It wasn't checked against measurements. A measured Sommerfeld coefficient is larger than the bare one, by the electrons' coupling to vibrations and spins.", "at_the_fermi_level_per_ev_and_atom": 0.74}, "run_times": ["r²SCAN ground state and Kubo–Greenwood sums in our DFT code (98 atoms): 178 s on 16 vCPUs (AMD EPYC)."]}